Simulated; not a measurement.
{"formula": "Ti2FeCu", "space_group": "Fm-3m", "property": "plasma frequency and Fermi velocity", "method": {"name": "r²SCAN", "program": "The DFT code and BoltzTraP2 26.3.1", "known_error": "In our tests on 28 metals, its plasma frequencies missed the measured ones by 13% in the median and were mostly too high, most of all in the magnets Fe and FeSn, at 1.7 and 2.6 times the measured."}, "notes": ["BoltzTraP2 interpolated the bands from 328 irreducible k-points. The sums over the Fermi surface are at 300 K, without spin–orbit coupling. The plasma frequency is Drude's, unscreened. All electrons are taken to have one mean free path λ, which isn't calculated. Correlations that make electrons heavier are left out.", "These are the figures of the magnetic order that is given, and can change much with that order.", "The remaining notes are on the crystal's structure and ground state.", "r²SCAN puts the magnetic metals Cr, Fe and Co too low in energy beside many of their compounds, so one that has been made can seem unstable, most of all where that element is among its competing phases.", "r²SCAN can give a metal moments that are too large, or that the real one lacks, and can choose the wrong order."], "caution": "The crystal's structure or ground state is in some doubt; see the notes after the results.", "values": {"plasma_frequency_eV": 4.72, "rms_fermi_velocity_1e5_m_per_s": 4.12, "resistivity_times_mean_free_path_1e-16_ohm_m2": 9.99, "spin_polarisation_of_current_percent": -56}, "structure": {"cell": {"a": 6.056}, "sites": [["Ti", "8c", 0.25, 0.25, 0.25], ["Fe", "4a", 0, 0, 0], ["Cu", "4b", 0.5, 0.5, 0.5]], "relaxed_in": "r²SCAN", "starting_structure": "a calculated one from the Alexandria database"}, "ground_state": {"method": "r²SCAN", "program": "dft", "energy_above_hull_meV_per_atom": 53, "magnetic_order": "ferrimagnetic"}, "notes_on_the_results": {"notes": ["The mean plasma frequency is 2.20 eV for the majority spin and 4.17 eV for the minority spin, which add in squares. In these sums the two spins have 0.37 and 0.32 states per eV and atom, with root-mean-square velocities of 2.62 and 5.36 × 10⁵ m/s. With one relaxation time, the current's spin polarisation is 56%, in favour of the minority spin.", "The remaining notes are on the crystal's structure and ground state.", "Another structure of this formula, one from the Materials Project in space group P4/mmm, lies 23 meV per atom below the crystal."]}, "run_times": {"this_property": ["r²SCAN single point with band energies, 5 runs (4 atoms, 16×16×16 k-mesh, spin-polarised): from 18 s (bands at 56 k-points) to 23 s (bands at 320 k-points) on 4 vCPUs (AMD EPYC), summing to 1.7 min.", "BoltzTraP2, band interpolation and Boltzmann transport, 3 runs (4 atoms): from 13 s (8 bands, 328 irreducible k-points) to 16 s (8 bands, 120 irreducible k-points) on 4 vCPUs (AMD EPYC), summing to 44 s.", "Together these used 9.6 vCPU-minutes."]}}